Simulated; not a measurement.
{"formula": "Ca2MgSbO6", "space_group": "P2_1/c", "property": "band gap", "method": {"name": "HSE06, without phonons or spin–orbit coupling", "program": "dft", "known_error": "We have no test on such magnets, and in our tests on 44 magnetic insulators of 3d metals HSE06 missed the measured gap by 0.7 eV on average."}, "notes": ["HSE06 with spin–orbit coupling isn't set up here for magnets.", "Spin–orbit coupling, which is left out, may change this gap.", "The remaining notes are on the crystal's structure and ground state.", "r²SCAN can give a metal moments that are too large, or that the real one lacks, and can choose the wrong order."], "caution": "The crystal's structure or ground state is in some doubt; see the notes after the results.", "values": {"band_gap_eV": 0.29, "gap_type": "direct", "valence_top_at": "Γ", "conduction_bottom_at": "Γ", "least_direct_gap_eV": 0.29, "band_gap_with_spin_orbit_eV": null, "sizes_of_the_largest_moments_within_atomic_spheres_μB": {"O": 0.23}}, "structure": {"cell": {"a": 5.478, "b": 5.64, "c": 9.398, "beta": 124.52}, "sites": [["Ca", "4e", 0.2288, 0.053, 0.7459], ["Mg", "2a", 0, 0, 0], ["Sb", "2d", 0.5, 0, 0.5], ["O", "4e", 0.1646, 0.2001, 0.4531], ["O", "4e", 0.2503, 0.7161, 0.4465], ["O", "4e", 0.3516, 0.0304, 0.2546]], "relaxed_in": "r²SCAN", "starting_structure": "a calculated one from the Alexandria database"}, "ground_state": {"method": "r²SCAN", "program": "dft", "energy_above_hull_meV_per_atom": 75, "band_gap_eV": 0.0, "band_gap_with_spin_orbit_eV": 0.0, "magnetic_order": "ferromagnetic", "kind_of_order_is_decided_in_this_method": false}, "notes_on_the_results": {"notes": ["Both edges belong to the minority spin.", "The remaining notes are on the crystal's structure and ground state.", "The magnetic order is undecided, since the lowest states are too close to rank with confidence.", "The crystal's carriers and moments are those of holes in its anions' p bands. A functional without exact exchange spreads such holes too far, and so can a hybrid on the same symmetric structure. A real crystal would probably trap them, on single anions or in bonds between two, and not be a magnetic metal."]}, "run_times": {"this_property": ["HSE06 single point with band energies, 2 runs (20 atoms, 64 k-points, spin-polarised): 1.9 min (bands at 10 k-points) and 2.3 min (bands at 5 k-points) on 16 vCPUs (AMD EPYC)."]}}